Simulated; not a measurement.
{"title": "Diffusion of H through PtAl₂, as an interstitial", "series": ["H in intermetallic compounds, between the sites", "Light impurities in PtAl₂, between the sites"], "method": "Plane-wave PAW DFT in VASP 6.6.1, in a neutral periodic cell of the ideal crystal, of fixed size, with no spin–orbit coupling. The supercells have no spin, though PBEsol tested the guest's main structures for a moment. The learned potentials PET-OMat-S 1.0 and PET-MAD-S 1.6 proposed structures and shaped the optimiser's steps, and give none of the values. r²SCAN relaxed them with quicker settings: a coarse 2×2×2 k-mesh, a smearing of 0.2 eV, a cutoff of 400 eV, and softer PAW datasets, some with fewer semicore shells. Those also gave the guest's force constants, by central differences with the host held still. Its final energies are single points at 500 eV, with the recommended or harder datasets, on a 5×5×5 mesh in the coarse mesh's density (Harris's energy), extrapolated from a smearing of 0.1 eV to none. For those each structure was given any symmetry that it had within 0.1 Å, and stretched to those datasets' lattice, which was relaxed at 800 eV. r²SCAN+rVV10, PBEsol and RPBE gave single points at those structures on the coarse mesh, stretched to each one's own lattice (for r²SCAN+rVV10 only to first order, by the pressure), and take r²SCAN's correction for the mesh and its force constants. Each relaxed its own gases and elements.", "search": "Between them the potentials found 13 forms and tried 47 paths. r²SCAN's runs on those that could matter numbered 6 for single points, 2 for relaxations and 3 for searches for saddles. Each new saddle that converged was followed down to its ends. Twenty random cases were searched again, harder and from another seed but with the same potentials. They gave no path that was over 0.02 eV (1%) lower. The guest may push out a host atom that stays near, but the crystal has no other defect. In a real film, grain boundaries are often much faster than the lattice.", "definitions": "A migration barrier is the highest saddle of the lowest path found on which the guest can travel without end in those directions, over its lowest form. Directions are on the conventional cell's three axes. The diffusivity is a lone interstitial's, from harmonic transition-state theory for each hop found, summed over the crystal's network of them. It counts only the guest's own vibrations, and leaves out the host's, tunnelling, recrossing, expansion, melting and changes of phase. The theory fails where a barrier is under a few kT, and an error of 0.1 eV is 0.75 decades at 400 °C. The activation energy and D₀ are those of the tangent to ln D against 1/kT. The permeability is the interstitials' steady flux times a film's thickness, with 1 bar of each named gas on one side and no guest on the other. It assumes a dilute solution, surfaces in equilibrium with the gases, and that no compound of the guest forms, so under a reactive gas it's only a coefficient, to be scaled down to the guest's real activity. A relaxation volume is the defect's swelling of the crystal at a fixed shape: the rise in the cell's pressure times its volume, over the bulk modulus for an even scaling of the perfect crystal. A free crystal's can differ much where the crystal is anisotropic or its atoms shift under pressure, and a small one even in sign. The strain energy is roughly what the even swelling would release, and hasn't been taken off.", "known_errors": "The main method was set against measurements of hydrogen in compounds: 1 of its activation energies was off by 22% (0.10 eV too high). That had too few cases for a verdict. Any other quantity here is unchecked. In tests, a still finer mesh moved barriers by up to 0.04 eV (3%) in eight cases, harder datasets at 600 eV by up to 0.01 eV (1%) in six, and a self-consistent density by as much in five. The fine mesh's own correction can be 0.2 eV (about 10%), so the path that the coarse one chose may not be quite the lowest. The cell's size wasn't tested. Relaxation volumes come from the coarse mesh, and were up to 12% off for five interstitials, and probably about 20% for copper's vacancy, though one doubtful test gave 50%. A hop that seemed to lie well under the highest had only one single point, which can miss its top.", "doubts": ["Some of these results are doubtful; see the notes after them."], "host": {"name": "PtAl₂", "structure": "fluorite", "space_group": "Fm-3m (225)", "r²SCAN lattice constants, Å": [5.902, 5.902, 5.902], "r²SCAN bulk modulus, under a uniform stretch with no relaxation, GPa": 143, "supercell": "96 sites, about 12 Å or more from their images", "formation energy, eV per atom": {"r²SCAN": -0.98, "r²SCAN+rVV10": -0.95, "PBEsol": -0.87, "RPBE": -0.89}, "r²SCAN mean Bader charges, e": {"Pt": -3.83, "Al": 1.91}}, "traps": "In r²SCAN, the Al vacancy binds this guest by 0.60 eV. In r²SCAN, the Pt vacancy binds this guest by 0.64 eV. Such traps lower the effective diffusivity, but not the steady permeation by interstitials.", "values": {"migration barrier in all three dimensions, eV": {"static": {"r²SCAN": 0.23, "r²SCAN+rVV10": 0.24, "PBEsol": 0.3, "RPBE": 0.25}, "with zero-point energies": {"r²SCAN": 0.2, "r²SCAN+rVV10": 0.21, "PBEsol": 0.26, "RPBE": 0.21}}, "agreement": "r²SCAN, r²SCAN+rVV10, PBEsol and RPBE put the lowest static barrier from 0.23 to 0.30 eV, a spread of 30% of r²SCAN's value.", "diffusivity": {"log₁₀ D, with D in m²/s": {"100 °C": {"r²SCAN": -9.2, "r²SCAN+rVV10": -9.4, "PBEsol": -10.2, "RPBE": -9.4}, "400 °C": {"r²SCAN": -7.9, "r²SCAN+rVV10": -8.0, "PBEsol": -8.5, "RPBE": -8.1}, "800 °C": {"r²SCAN": -7.3, "r²SCAN+rVV10": -7.4, "PBEsol": -7.7, "RPBE": -7.4}}, "activation energy at 400 °C, eV": {"r²SCAN": 0.21, "r²SCAN+rVV10": 0.22, "PBEsol": 0.29, "RPBE": 0.23}, "log₁₀ D₀ at 400 °C, with D₀ in m²/s": {"r²SCAN": -6.4, "r²SCAN+rVV10": -6.4, "PBEsol": -6.3, "RPBE": -6.4}}, "r²SCAN's diffusivity of deuterium over that of H": {"100 °C": 0.66, "400 °C": 0.69, "800 °C": 0.7}, "log₁₀ of the permeability, in atoms m⁻¹ s⁻¹": {"under H₂": {"100 °C": {"r²SCAN": 7.9, "r²SCAN+rVV10": 8.2, "PBEsol": 9.5, "RPBE": 6.3}, "400 °C": {"r²SCAN": 13.2, "r²SCAN+rVV10": 13.4, "PBEsol": 14.1, "RPBE": 12.3}, "800 °C": {"r²SCAN": 15.7, "r²SCAN+rVV10": 15.8, "PBEsol": 16.3, "RPBE": 15.2}}}}, "the lowest form, in r²SCAN": {"form": "The guest lies 1.73 Å from the nearest site, which is one of Pt.", "guest's nearest atoms' distances, Å": {"Pt": [1.64]}, "guest's Bader charge, e": -0.28, "guest's Bader volume, Å³": 5.2, "quanta of the guest's vibrations, meV": [43, 43, 231], "relaxation volume, Å³": 2.9, "strain energy of the fixed cell, eV": 0.0, "atoms around the guest (x y z from it, Å)": "Pt 0.00 1.64 0.00; Al 1.54 0.21 1.54; Al -1.54 0.21 1.54; Al 1.54 0.21 -1.54; Al -1.54 0.21 -1.54; Pt 0.00 -1.23 -2.97; Pt 0.00 -1.23 2.97; Pt -2.97 -1.23 0.00; Pt 2.97 -1.23 0.00; Al 1.48 -2.70 1.48; Al -1.48 -2.70 1.48; Al 1.48 -2.70 -1.48; Al -1.48 -2.70 -1.48"}, "the highest saddle for travel in all three dimensions, in r²SCAN": {"on a hop in which": "the guest moves 2.99 Å", "form": "The guest lies 1.48 Å from the nearest site, which is one of Al.", "guest's nearest atoms' distances, Å": {"Al": [1.75, 1.75], "Pt": [1.99, 1.99]}, "guest's Bader charge, e": -0.51, "guest's Bader volume, Å³": 5.5, "quanta of the guest's vibrations across the path, meV": [31, 212], "relaxation volume, Å³": 3.7, "strain energy of the fixed cell, eV": 0.0, "atoms around the guest (x y z from it, Å)": "Al 0.00 1.75 0.00; Al 0.00 -1.75 0.00; Pt 1.41 0.00 -1.41; Pt -1.41 0.00 1.41; Al -0.02 1.49 -2.95; Al -0.02 -1.49 -2.95; Al 0.02 1.49 2.95; Al 0.02 -1.49 2.95; Al -2.95 1.49 -0.02; Al -2.95 -1.49 -0.02; Al 2.95 1.49 0.02; Al 2.95 -1.49 0.02"}, "path": {"about": "These hops can be repeated without end, with any steps between forms that differ by under 0.35 Å, which are taken to have no barrier and aren't listed. Energies here are r²SCAN's with the quicker settings, which can be 0.1 eV or more off, over form A, which is the lowest. A form with no energy wasn't fully relaxed in DFT, and its shape may be a learned potential's.", "forms": {"A": {"energy, eV": 0.0, "form": "The guest lies 1.73 Å from the nearest site, which is one of Pt.", "guest's nearest atoms' distances, Å": {"Pt": [1.64]}}}, "hops": [{"from": "A", "to": "A", "in which": "the guest moves 2.99 Å", "top, eV": 0.26}]}, "notes_on_the_results": {"doubts": ["At the highest saddle the guest is hardly held in one direction, so it was given a force constant of 0.3 eV/Å² there, and its entropy is rough."]}, "run_times": ["a perfect crystal, relaxed in r²SCAN in VASP, 4 runs (1 to 3 atoms): 50 to 246 s each on 32 vCPUs (AMD EPYC).", "a perfect crystal, relaxed in PBEsol in VASP, 3 runs (1 to 3 atoms): 27 to 56 s each on 32 vCPUs (AMD EPYC).", "a perfect crystal, relaxed in RPBE in VASP, 3 runs (1 to 3 atoms): 27 to 145 s each on 32 vCPUs (AMD EPYC).", "a perfect crystal, relaxed in r²SCAN+rVV10 in VASP, 3 runs (1 to 3 atoms): 52 to 120 s each on 32 vCPUs (AMD EPYC).", "a reference gas, relaxed in r²SCAN in VASP, with its vibrations (2 atoms): 197 s on 16 vCPUs (AMD EPYC).", "a reference gas, relaxed in PBEsol in VASP, with its vibrations (2 atoms): 195 s on 16 vCPUs (AMD EPYC).", "a reference gas, relaxed in RPBE in VASP, with its vibrations (2 atoms): 90 s on 16 vCPUs (AMD EPYC).", "a reference gas, relaxed in r²SCAN+rVV10 in VASP, with its vibrations (2 atoms): 550 s on 16 vCPUs (AMD EPYC).", "single points in r²SCAN and r²SCAN+rVV10 in VASP, with Bader charges by critic2, and r²SCAN's levels on the fine mesh, 4 runs (96 to 97 atoms): 1,176 to 2,592 s each on 32 vCPUs (AMD EPYC, Intel Xeon).", "a PBEsol single point in VASP, on the coarse mesh, 4 runs (96 to 97 atoms): 285 to 360 s each on 16 vCPUs (AMD EPYC).", "a RPBE single point in VASP, on the coarse mesh, 4 runs (96 to 97 atoms): 304 to 368 s each on 16 vCPUs (AMD EPYC, Intel Xeon).", "a search for forms and paths with the learned potential PET-OMat-S 1.0, which only proposes structures (97 atoms): 231 s on 8 vCPUs (AMD EPYC).", "a search for forms and paths with the learned potential PET-MAD-S 1.6, which only proposes structures (97 atoms): 571 s on 8 vCPUs (Intel Xeon).", "the choice of the next runs, with any further paths from the learned potential PET-OMat-S 1.0, 5 runs: 2 to 5 s each on 4 vCPUs (AMD EPYC).", "a r²SCAN single point in VASP, to screen a proposed structure, 6 runs (97 atoms): 302 to 465 s each on 16 vCPUs (AMD EPYC).", "a r²SCAN relaxation in VASP, with the guest's force constants, 2 runs (97 atoms): 1,123 to 2,323 s each on 32 vCPUs (AMD EPYC, Intel Xeon).", "a r²SCAN search for a saddle in VASP, with the guest's force constants and a descent to its ends, 3 runs (97 atoms): 955 to 2,705 s each on 32 vCPUs (AMD EPYC, Intel Xeon).", "PBEsol single points in VASP, with and without spin, 2 runs (97 atoms): 641 to 657 s each on 16 vCPUs (AMD EPYC, Intel Xeon)."]}